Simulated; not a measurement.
{"formula": "Rb2NaFeO3", "space_group": "Cmme", "property": "effective masses", "method": {"name": "r²SCAN+U without spin–orbit coupling or phonons, as the bare bands' conductivity masses, averaged over each edge's carriers at 300 K", "program": "The DFT code and BoltzTraP2 26.3.1"}, "notes": ["A carrier's mass is the harmonic mean over directions.", "The distance to the next band is the least at one k-point, among the states within 0.1 eV of the edge.", "The moments are held in their order, which a real crystal may have lost at 300 K. Another order, even of nearly the same energy, can halve or double a heavy mass.", "These masses can depend strongly on the U, and with the same U two codes differed by a quarter in one of our tests. Real carriers in such a crystal may hop as small polarons, which are left out.", "The remaining notes are on the crystal's structure and ground state.", "In our tests on oxides, the gap in r²SCAN with a U missed measured ones by 0.5 eV on average, and was about as often too wide as too narrow.", "r²SCAN+U can choose the wrong magnetic order, or give one to a crystal that really has none."], "caution": "Some of these results are doubtful; see the notes after them.", "structure": {"cell": {"a": 6.255, "b": 11.303, "c": 6.879}, "sites": [["Rb", "4a", 0.25, 0, 0], ["Rb", "4g", 0, 0.25, 0.3449], ["Na", "4b", 0.25, 0, 0.5], ["Fe", "4g", 0, 0.25, 0.8364], ["O", "4e", 0.25, 0.25, 0], ["O", "8m", 0, 0.1107, 0.6879]], "relaxed_in": "r²SCAN+U (U = 2.5 eV on Fe)", "starting_structure": "a calculated one from the Open Quantum Materials Database"}, "values": {"electron_mass_mₑ": 1.1, "electron_masses_by_direction_mₑ": {"along a": 0.72, "along c": 1.1, "along b": 2.2}, "electron_density_of_states_mass_mₑ": 0.94, "effective_density_of_conduction_states_at_300_K_per_cm3": 2.3e+19, "distance_to_the_next_conduction_band_of_its_spin_eV": 0.08, "hole_mass_mₑ": 28, "hole_masses_by_direction_mₑ": {"along a": 27, "along c": 27, "along b": 29}, "hole_density_of_states_mass_mₑ": 19, "effective_density_of_valence_states_at_300_K_per_cm3": 2e+21, "distance_to_the_next_valence_band_of_its_spin_eV": 0.0}, "ground_state": {"method": "r²SCAN+U", "program": "dft", "energy_above_hull_meV_per_atom": 0, "magnetic_order": "antiferromagnetic"}, "notes_on_the_results": {"notes": ["The magnetic cell is twice as large as the crystal's primitive cell. That folds the bands, so the next band can be the same one, brought from another wavevector."], "on_the_method": {"known_error": "We have no test on magnets or on bands as narrow as its holes', whose masses depend strongly on the functional and the U, and whose real carriers often hop as small polarons."}}, "run_times": {"this_property": ["r²SCAN+U single point with band energies, 6 runs (28 atoms, 96 k-points, spin-polarised): from 28 s (bands at 1 k-point) to 3.4 min (bands at 320 k-points) on 16 vCPUs (Intel Xeon), summing to 10 min.", "BoltzTraP2, band interpolation and Boltzmann transport (28 atoms, 24 bands, 143 irreducible k-points): 9 s on 4 vCPUs (AMD EPYC).", "Together these used 2.8 vCPU-hours."]}}